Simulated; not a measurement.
{"formula": "Zr2PtCu", "space_group": "P2_1/m", "property": "relaxed structure and formation energy", "method": {"name": "r²SCAN", "program": "dft", "known_error": "On alloys and other crystals with few anions or none in our tests, it missed measured formation enthalpies by 0.05 eV per atom and volumes by 1.5% on average. Its competing phases and elements may have used any of our builds. Put on one zero, their energies agreed within 0.13 meV per atom in nine of ten, but about one magnetic run in fifty ended in another state."}, "notes": ["A learned potential took the relaxation's first steps, and DFT finished it. No distortion of lower symmetry was looked for, except any that an order of spins or orbitals brings, so the crystal may be unstable against one.", "The values with spin–orbit coupling rest on a further run, with no atom moved. All the others leave it out.", "The hull is built from a list of measured and predicted phases of these elements, in the same method. Most of those were relaxed by a learned potential and then loosely by DFT, which in a few left the potential's cell as it was.", "In our tests the cohesive energies of 22 transition metals missed by 0.4 eV per atom on average, and a compound carries its elements' errors in proportion.", "The states at the Fermi level are averaged over about 0.1 eV.", "A label such as Zr1 counts that element's sites, in the structure's order.", "The formation energy is relative to ω-Zr (lower in r²SCAN than its usual form), fcc Pt and fcc Cu.", "Our list of phases has no other structure of this formula, so none was compared."], "values": {"formation_energy_eV_per_atom": -0.687, "energy_above_hull_meV_per_atom": 0, "cohesive_energy_eV_per_atom": 5.93, "band_gap_eV": 0.0, "states_at_fermi_level_per_eV_per_atom": 0.69, "unenhanced_sommerfeld_coefficient_mJ_per_K2_per_mol_of_atoms": 1.64, "density_g_per_cm3": 9.96, "volume_Å3_per_atom": 18.39, "magnetic_order": "none", "formation_energy_with_spin_orbit_eV_per_atom": -0.691, "band_gap_with_spin_orbit_eV": 0.0, "states_at_fermi_level_with_spin_orbit_per_eV_per_atom": 0.68, "dimensions_of_bonding": 3, "is_polar": false, "nearest_neighbours_Å": {"Pt–Cu": 2.72, "Zr–Cu": 2.77, "Zr–Pt": 2.77}, "neighbours": {"Zr1": "4 Pt (2 at 2.79, 1 at 2.81 and 1 at 2.84 Å), 3 Cu (2 at 2.79 and 1 at 2.88 Å) and 8 Zr at 3.36 to 3.64 Å", "Zr2": "4 Cu (2 at 2.77, 1 at 2.80 and 1 at 2.82 Å), 3 Pt (2 at 2.77 and 1 at 2.93 Å) and 8 Zr at 3.34 to 3.65 Å", "Pt": "3 Cu (2 at 2.72 and 1 at 3.32 Å) and 7 Zr at 2.77 to 2.93 Å", "Cu": "3 Pt (2 at 2.72 and 1 at 3.32 Å) and 7 Zr at 2.77 to 2.88 Å"}, "lowest_mixture_of_other_formulas": [{"formula": "ZrPt", "space_group": "Cmcm", "share_of_atoms": 0.435, "formation_energy_eV_per_atom": -1.207, "structure_is_from": "the Materials Project"}, {"formula": "Zr7Cu10", "space_group": "Cmce", "share_of_atoms": 0.37, "formation_energy_eV_per_atom": -0.183, "structure_is_from": "the Materials Project"}, {"formula": "Zr4PtCu", "space_group": "I422", "share_of_atoms": 0.196, "formation_energy_eV_per_atom": -0.479, "structure_is_from": "Alexandria"}], "energy_above_that_mixture_meV_per_atom": -1}, "structure": {"cell": {"a": 5.295, "b": 4.25, "c": 6.763, "beta": 104.84}, "sites": [["Zr", "2e", 0.2238, 0.25, 0.4375], ["Zr", "2e", 0.2102, 0.25, 0.9375], ["Pt", "2e", 0.6705, 0.25, 0.2862], ["Cu", "2e", 0.6606, 0.25, 0.7931]], "relaxed_in": "r²SCAN", "before_relaxation": {"source": "a calculated one from the Alexandria database", "space_group": "P2_1/m", "cell": {"a": 5.557, "b": 4.321, "c": 6.796, "beta": 113.23}, "sites": [["Zr", "2e", 0.2116, 0.25, 0.4183], ["Zr", "2e", 0.2192, 0.25, 0.9159], ["Pt", "2e", 0.6552, 0.25, 0.2939], ["Cu", "2e", 0.6726, 0.25, 0.8]]}}, "notes_on_the_results": {"notes": ["The relaxed crystal is itself among the listed phases, one from Alexandria.", "No lower state came from starting with parallel or opposed spins."]}, "run_times": {"relaxation_and_ground_state": ["The learned potential PET-MAD, first guess at the structure, which DFT may not use (8 atoms): 12 s on 4 vCPUs (AMD EPYC).", "r²SCAN single point, 11 runs: from 10 s (8 atoms, 240 k-points, light settings) to 1.7 min (8 atoms, 224 k-points, spin-polarised, light settings) on 4 vCPUs, summing to 6.6 min.", "r²SCAN single point (16 atoms, 120 k-points, spin-polarised, light settings): 21 s on 16 vCPUs (AMD EPYC).", "r²SCAN relaxation (8 atoms, 240 k-points, 10 steps): 13 s on 16 vCPUs (AMD EPYC).", "r²SCAN single point with band energies (8 atoms, 288 k-points, bands at 420 k-points): 25 s on 4 vCPUs (AMD EPYC).", "r²SCAN single point with density of states (8 atoms, 150 k-points, 1,200-point k-mesh for the density of states): 20 s on 4 vCPUs (Intel Xeon 6975P-C).", "r²SCAN+SOC single point with density of states (8 atoms, 150 k-points, 1,200-point k-mesh for the density of states): 4 s on one H100 GPU.", "Together these used 39 vCPU-minutes and 4 s of an H100."]}}